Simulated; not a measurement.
{"formula": "SrCu2GeS4", "space_group": "P3_221", "property": "point defect", "of": {"defect": "N on S's site", "site": ["S", "6c", 0.1022, 0.7674, 0.5022]}, "method": {"name": "HSE06 supercell at one k-point, with the atoms held where r²SCAN left them after a search in PBEsol, and corrected for its size", "program": "VASP 6.6.1, with our DFT code for the band gap and the permittivities, and pydefect 0.10.1 for the correction", "known_error": "Only two deep acceptors' levels were checked, which were 0.06 and 0.13 eV deeper than measured."}, "notes": ["Only the nearest neighbours are listed, so longer bonds may be left out.", "The remaining notes are on the crystal's structure and ground state.", "r²SCAN puts Cu's and Ag's filled d levels too high, so such a compound's gap is typically 0.6 to 1.1 eV too narrow, and can close."], "values": {"host_band_gap_eV": 2.39, "stable_charges": [0, -1], "transition_levels": [{"charges": "0/-1", "above_valence_band_eV": 0.5, "below_conduction_band_eV": 1.89}]}, "structure": {"cell": {"a": 6.138, "c": 15.208}, "sites": [["Sr", "3a", 0.4454, 0, "2/3"], ["Cu", "6c", 0.0752, 0.4237, 0.5782], ["Ge", "3b", 0.2854, 0, "1/6"], ["S", "6c", 0.0371, 0.5277, 0.948], ["S", "6c", 0.1022, 0.7674, 0.5022]], "relaxed_in": "r²SCAN", "starting_structure": "a measured one from the Crystallography Open Database"}, "ground_state": {"method": "r²SCAN", "program": "our DFT code", "energy_above_hull_meV_per_atom": 0, "magnetic_order": "none"}, "notes_on_the_results": {"notes": ["Charges from +1 to −1 were calculated, in a supercell of 72 atoms whose images lie 10.6 Å apart. There, at one mean-value k-point, away from Γ, VASP relaxed ten defect structures with PBEsol, and then, with r²SCAN, the best at each charge that the defect held. A relaxation stops, often at its first step in the second functional, once it is predicted to gain under 4 meV more in the first or 8 meV in the second, and that gain is counted. One that runs out of steps may have up to 50 meV left. The size correction (after Kumagai and Oba) uses a static permittivity of 10.7 to 11.0 by axis. Of three sites it is on the one that is lowest at a charge of −1, by 0.09 and 0.12 eV in PBEsol. Its other charges were started only there, and on another site its levels may differ. Of the four sites that S has, only three were calculated.", "VASP then ran HSE06 on three of the defect's structures and on the perfect cell, with the atoms held. Those are the states that were stable in r²SCAN or might become so, and the hybrid hasn't tested any other charge. The valence-band top is the perfect cell's highest level, moved by r²SCAN's step from its k-point to the true top, and the gap of 2.4 eV is HSE06's by our DFT code.", "As the Fermi level rises through the gap, the defect's charge goes from 0 to −1. (0/−1) lies 0.50 eV above the valence-band top and 1.89 eV below the conduction-band bottom. No positive state was found to be stable in the gap.", "Counting from the valence-band top, the study from r²SCAN's energies, in the same gap, has (0/−1) at 0.75 eV.", "At a charge of −1, it has 1 Ge at 1.82 Å, 2 Cu at 1.98 to 2.02 Å and 2 Sr at 2.85 Å, where S had 1 Ge at 2.24 Å, 2 Cu at 2.29 to 2.34 Å and 2 Sr at 3.11 Å. At a charge of 0, with one unpaired electron and 79% of the atoms' spin on one N and two Cu, it has 1 Ge at 1.85 Å, 2 Cu at 1.91 to 1.94 Å and 2 Sr at 3.02 to 3.15 Å, where S had 1 Ge at 2.24 Å, 2 Cu at 2.29 to 2.34 Å and 2 Sr at 3.11 Å.", "The remaining notes are on the crystal's structure and ground state.", "The crystal's relaxation began in space group P3_2 with 24 atoms in the primitive cell, and ended within 0.03 Å of the higher symmetry of space group P3_221.", "An estimate puts this formula's other structure higher. It rests on a stored DFT result in ABINIT's r²SCAN, shifted by a fit to the scale of our DFT code's r²SCAN. Only the shift depends on a structure that a learned potential relaxed."]}, "run_times": {"this_property": ["Our DFT code, r²SCAN single point, 2 runs (24 atoms): 23 s (72 k-points) and 28 s (32 k-points) on 4 vCPUs.", "Our DFT code, HSE06 single point with band energies (24 atoms, 32 k-points, bands at 4 k-points): 4.4 min on 16 vCPUs (AMD EPYC).", "Our DFT code, r²SCAN single point with band energies (24 atoms, 50 k-points, bands at 4 k-points): 16 s on 16 vCPUs (AMD EPYC).", "Our DFT code, r²SCAN DFPT Γ-point phonons, permittivity and Born charges with their ground state (24 atoms, 36 k-points, further k-points of its own for the field's response): 4.0 min on 16 vCPUs (Intel Xeon).", "pydefect, finite-size charge corrections, 17 runs: 2 to 5 s each on 4 vCPUs, summing to 47 s.", "Its runs, timed or not, include those on the perfect crystal, and the semilocal search for the defect's structures."]}}